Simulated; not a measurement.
{"formula": "Cu2RhTeO6", "space_group": "P-1", "property": "magnetic ground state among collinear orders", "method": {"name": "r²SCAN+U (U = 3 eV on Cu)", "program": "dft", "known_error": "It can choose the wrong order, or give one to a crystal that really has none, and on three antiferromagnets of divalent Cu in our tests, r²SCAN with a U made the strongest coupling 1.3 to 1.9 times the measured one. Its competing phases and elements may have used any of our builds. Put on one zero, their energies agreed within 0.13 meV per atom in nine of ten, but about one magnetic run in fifty ended in another state."}, "notes": ["The moments are spins alone, and a site's is that within a sphere whose radius is about 0.4 of its atom's shortest bond.", "A label such as Cu2 counts that element's sites, in the structure's order.", "The values with spin–orbit coupling rest on a further run, with no atom moved and the spins started along c. All the others leave it out.", "In our tests on ten oxides and oxychlorides of divalent Cu, the gap in r²SCAN with a U missed measured ones by 0.4 eV on average, and was from 1.0 too narrow to 0.4 too wide.", "Where Cu is beyond divalent, the gap and the moments can be false: r²SCAN with a U gave both to LaCuO₃, whose films are paramagnetic metals (Wang et al., arXiv:2504.07369, 2025)."], "caution": "Some of these results are doubtful; see the notes after them.", "structure": {"cell": {"a": 5.375, "b": 7.007, "c": 7.411, "alpha": 75.64, "beta": 71.69, "gamma": 70.67}, "sites": [["Cu", "2i", 0.1225, 0.1923, 0.3561], ["Cu", "2i", 0.307, 0.6969, 0.7533], ["Rh", "2i", 0.2461, 0.0951, 0.9133], ["Te", "2i", 0.2678, 0.7072, 0.2541], ["O", "2i", 0.1225, 0.1678, 0.6697], ["O", "2i", 0.1661, 0.8125, 0.9862], ["O", "2i", 0.2499, 0.6971, 0.5158], ["O", "2i", 0.2995, 0.4316, 0.2605], ["O", "2i", 0.3436, 0.0028, 0.1773], ["O", "2i", 0.3441, 0.3565, 0.8534]], "relaxed_in": "r²SCAN+U (U = 3 eV on Cu)", "starting_structure": "a calculated one from the Alexandria database"}, "values": {"magnetic_order": "ferromagnetic", "kind_of_order_is_decided_in_this_method": false, "net_moment_μB_per_formula_unit": 1.0, "magnetisation_T": 0.094, "site_moments_μB": {"Cu2": 0.48, "Cu1": 0.28, "O2": 0.04, "O4": 0.06, "O3": 0.1}, "with_spin_orbit": {"sizes_of_spin_moments_μB": {"Cu": {"from": 0.27, "to": 0.48}}, "net_spin_moment_μB_per_formula_unit": 0.99}, "without_it_on_the_same_k_points": {"sizes_of_spin_moments_μB": {"Cu": {"from": 0.28, "to": 0.48}}, "net_spin_moment_μB_per_formula_unit": 1.0}, "list_of_orders": [{"order": "parallel spins", "energy_meV_per_magnetic_atom": 0}, {"order": "spins opposed in none of the Cu1–Cu2 pairs at 3.22 Å, all of the Cu1–Cu1 pairs at 3.36 Å and all of the Cu2–Cu2 pairs at 4.74 Å", "energy_meV_per_magnetic_atom": 0.3}, {"order": "spins opposed in none of the Cu1–Cu2 pairs at 3.22 Å, all of the Cu1–Cu1 pairs at 3.36 Å and none of the Cu2–Cu2 pairs at 4.74 Å", "energy_meV_per_magnetic_atom": 0.9}]}, "ground_state": {"method": "r²SCAN+U", "program": "dft", "energy_above_hull_meV_per_atom": 111}, "notes_on_the_results": {"notes": ["By their coarse meshes of k-points, the list's energies can be several meV off.", "The crystal's relaxation began in space group C2/c with 20 atoms in the primitive cell, and didn't keep that symmetry.", "The magnetic order is undecided, since the lowest states are too close to rank with confidence. One of them has opposed spins and no net moment, and the values are for another.", "This is the lowest state found from 29 collinear starts. The list's distances and energies, per Cu, are from rougher runs with fewer k-points, on one structure close to the final one. With the two compared states relaxed and with the full k-points, the best other state lies 0.3 meV per Cu higher. The gap depends on the order: in r²SCAN+U and on the same k-points, another state, with opposed spins and no net moment, has a gap that is 0.22 eV wider. The list leaves out further states, from +2.4 up.", "Parallel spins gain 55 meV per Cu by a distortion that changes the crystal's symmetry, to which an opposed order led, and the comparison allows for that.", "The electrons with a U may settle in several states, and this is the lowest that a search found in this cell."]}}